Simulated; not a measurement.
{"material": "amorphous Be₀.₈Al₀.₂O₁.₁ on InGaAs₂", "family": "amorphous insulators on silicon, germanium and other cubic channels", "design": {"channel": "InGaAs2", "host": "Be", "guest": "Al", "share": 0.2, "nitrogen": 0}, "what": "one periodic stack of amorphous Be₀.₈Al₀.₂O₁.₁ and InGaAs₂(001), with two interfaces", "formula": "Al18Be72Ga24In24As40O111", "method": "A stack is periodic, with two abrupt interfaces on InGaAs₂(001), and has no native oxide, interlayer, hydrogen or fixed charge. Both of the channel's faces end in Ga and In. The insulator has just enough extra anions to take the electrons of the faces' cut bonds. The channel is an unstrained, ordered cell of eight atoms, and not a random alloy. The insulator was melted and quenched between the faces by the learned potential PET-MAD, with every mass set to 25 u, under restraints that keep the channel whole, its back bonds free of anions, the anions apart and the film unpolarised. Then r²SCAN relaxed it for up to about eight steps at one k-point, with the channel's inner planes held, and lined up the two sides by the potentials at their atoms. The insulator's edges are medians over 6 cells of the glass alone, which PET-MAD quenched and r²SCAN relaxed. They are from PBE0 with 1/ε∞ of exact exchange, in one snapshot of PET-MAD's zero-point and 300 K vibrations. The channel's edges are HSE06's at r²SCAN's lattice, with the valence edge raised as spin–orbit coupling raises r²SCAN's. The code is our DFT code, but for the channel's lattice and spin–orbit shift and the glass's ε∞, which are VASP's.", "check_against_measurements": {"summary": "This method failed its check, against internal photoemission from one group on 12 channels and photoemission from seven groups on silicon. Between channels, a change in the insulator's conduction edge over the channel's valence edge was 0.68 eV off (root mean square), where 0.5 was allowed and predicting no change gives 0.70. A change of insulator was 0.69 eV off for electrons, against 0.64, and 0.87 for holes, against 0.92. Without silica, both were about twice as far off as predicting no change. Against internal photoemission, the conduction edges of insulators other than silica lay 0.5 eV too low on silicon, on average, and 0.5 eV too high on germanium. Barriers for holes were 0.7 eV too high on average, and Al₂O₃'s and HfO₂'s on silicon 0.9 to 2.3 eV too high. Nine of the alloy channels weren't compared, SiGe among them. The channel's gap, which the barrier for electrons subtracts, is unchecked, as are the density, the permittivity and the bonds.", "properties": {}}, "caveats": ["The potential feels no long-range field, and it sets where the ions near the interface end up, and so the interface's dipole. Melting eight pairs again in r²SCAN moved their mean barriers by up to 0.7 eV, and the standard errors leave that out.", "A stack has a gap if r²SCAN gives it over 0.3 eV at its one k-point. The others are averaged in, and the mean is unsound if they are the majority.", "By our own rule, a cell is partly crystallised if its cations' strongest Bragg peak is over half a perfect crystal's. Glassy ones have 0.15 to 0.4 of it, and some lie between.", "The hybrid's gaps of these glasses can miss those of real films by about 2 eV either way. Silica's is 9.9 eV against a measured 8.9 (Afanas'ev and Stesmans, 2000)."], "this_stack": {"electron_barrier_ev": 3.785, "hole_barrier_ev": 3.695, "r2scan_gap_at_one_k_point_ev": 1.44}, "mean_of_all_stacks": {"electron_barrier_ev": 3.796, "hole_barrier_ev": 3.685, "percent_with_a_gap": 100.0}, "partly_crystallised": false, "strongest_bragg_peak_of_the_cations": 0.114, "mean_atom_of_the_channel_faces": {"bonds_to_insulator_anions": 2.188, "bonds_to_insulator_cations": 0.375, "bonds_along_the_face": 0.0, "share_with_under_four_bonds": 0.062}, "largest_force_left_ev_angstrom": 0.051, "quench_ps": 14.7, "structure_from_learned_potential": {"lattice_angstrom": [[11.782, 0.0, 0.0], [0.0, 11.782, 0.0], [0.0, 0.0, 31.151]], "sites_fractional": [["Ga", 0.9917, 0.9987, 0.464], ["In", 0.2885, 0.2488, 0.4742], ["Ga", 0.9944, 0.4711, 0.4532], ["In", 0.282, 0.8125, 0.4846], ["Ga", 0.5224, 0.9926, 0.4538], ["In", 0.735, 0.22, 0.4812], ["Ga", 0.463, 0.4942, 0.469], ["In", 0.8188, 0.7426, 0.4881], ["As", 0.1361, 0.3552, 0.4232], ["As", 0.3983, 0.1299, 0.4176], ["As", 0.1268, 0.8778, 0.4266], ["As", 0.3693, 0.6439, 0.4268], ["As", 0.6148, 0.3745, 0.4313], ["As", 0.8775, 0.1334, 0.4243], ["As", 0.6377, 0.8437, 0.4254], ["As", 0.8906, 0.6263, 0.4226], ["Ga", 0.0001, 0.2478, 0.3764], ["In", 0.2525, 0.0035, 0.3767], ["Ga", 0.009, 0.7572, 0.3769], ["In", 0.2554, 0.5074, 0.3777], ["Ga", 0.5096, 0.2614, 0.3763], ["In", 0.7454, 0.9937, 0.3786], ["Ga", 0.5013, 0.7469, 0.3785], ["In", 0.7413, 0.4951, 0.3789], ["As", 0.1151, 0.125, 0.3309], ["As", 0.385, 0.375, 0.3309], ["As", 0.1151, 0.625, 0.3309], ["As", 0.385, 0.875, 0.3309], ["As", 0.6151, 0.125, 0.3309], ["As", 0.885, 0.375, 0.3309], ["As", 0.6151, 0.625, 0.3309], ["As", 0.885, 0.875, 0.3309], ["Ga", 0.0, 0.0, 0.2837], ["In", 0.25, 0.25, 0.2837], ["Ga", 0.0, 0.5, 0.2837], ["In", 0.25, 0.75, 0.2837], ["Ga", 0.5, 0.0, 0.2837], ["In", 0.75, 0.25, 0.2837], ["Ga", 0.5, 0.5, 0.2837], ["In", 0.75, 0.75, 0.2837], ["As", 0.1151, 0.375, 0.2364], ["As", 0.385, 0.125, 0.2364], ["As", 0.1151, 0.875, 0.2364], ["As", 0.385, 0.625, 0.2364], ["As", 0.6151, 0.375, 0.2364], ["As", 0.885, 0.125, 0.2364], ["As", 0.6151, 0.875, 0.2364], ["As", 0.885, 0.625, 0.2364], ["Ga", 0.0, 0.25, 0.1891], ["In", 0.25, 0.0, 0.1891], ["Ga", 0.0, 0.75, 0.1891], ["In", 0.25, 0.5, 0.1891], ["Ga", 0.5, 0.25, 0.1891], ["In", 0.75, 0.0, 0.1891], ["Ga", 0.5, 0.75, 0.1891], ["In", 0.75, 0.5, 0.1891], ["As", 0.1151, 0.125, 0.1418], ["As", 0.385, 0.375, 0.1418], ["As", 0.1151, 0.625, 0.1418], ["As", 0.385, 0.875, 0.1418], ["As", 0.6151, 0.125, 0.1418], ["As", 0.885, 0.375, 0.1418], ["As", 0.6151, 0.625, 0.1418], ["As", 0.885, 0.875, 0.1418], ["Ga", 0.0036, 0.002, 0.0959], ["In", 0.249, 0.254, 0.0894], ["Ga", 0.0031, 0.5, 0.0949], ["In", 0.2479, 0.7526, 0.0932], ["Ga", 0.5023, 0.0024, 0.0929], ["In", 0.746, 0.2515, 0.0928], ["Ga", 0.4976, 0.5001, 0.0921], ["In", 0.7513, 0.7465, 0.0936], ["As", 0.1058, 0.3796, 0.0411], ["As", 0.3915, 0.1257, 0.0396], ["As", 0.1233, 0.8904, 0.0461], ["As", 0.3762, 0.6246, 0.0428], ["As", 0.6052, 0.3718, 0.0424], ["As", 0.89, 0.1229, 0.0511], ["As", 0.6236, 0.881, 0.0461], ["As", 0.8916, 0.623, 0.048], ["Ga", 0.9828, 0.2429, 0.996], ["In", 0.2786, 0.9807, 0.9923], ["Ga", 0.9892, 0.7781, 0.0034], ["In", 0.209, 0.5332, 0.993], ["Ga", 0.5275, 0.2196, 0.9884], ["In", 0.7634, 0.0066, 0.9985], ["Ga", 0.49, 0.7682, 0.0043], ["In", 0.7829, 0.4602, 0.0059], ["O", 0.1309, 0.741, 0.6923], ["O", 0.6618, 0.0036, 0.5669], ["Be", 0.0675, 0.4877, 0.718], ["O", 0.8755, 0.2083, 0.5373], ["Be", 0.5171, 0.1647, 0.7239], ["O", 0.9376, 0.8232, 0.6972], ["O", 0.8977, 0.8782, 0.973], ["O", 0.2969, 0.0661, 0.7597], ["O", 0.1689, 0.5308, 0.925], ["O", 0.2469, 0.0348, 0.9291], ["O", 0.5737, 0.6264, 0.5979], ["O", 0.1858, 0.0697, 0.5931], ["O", 0.8059, 0.7239, 0.8436], ["Be", 0.7368, 0.2439, 0.7135], ["O", 0.7747, 0.3807, 0.7118], ["O", 0.18, 0.7103, 0.7715], ["O", 0.5755, 0.0744, 0.7603], ["O", 0.096, 0.6867, 0.976], ["Be", 0.4985, 0.6771, 0.6344], ["Be", 0.0865, 0.8726, 0.8766], ["O", 0.5565, 0.7297, 0.9505], ["Be", 0.9452, 0.9798, 0.6189], ["O", 0.0279, 0.361, 0.7139], ["Al", 0.6566, 0.7429, 0.8361], ["Al", 0.8467, 0.5001, 0.5384], ["O", 0.7689, 0.6671, 0.7574], ["O", 0.9418, 0.6424, 0.9081], ["Be", 0.0967, 0.1379, 0.6233], ["O", 0.3344, 0.7091, 0.8321], ["O", 0.6239, 0.0782, 0.4871], ["O", 0.4607, 0.8875, 0.7313], ["O", 0.5045, 0.4105, 0.5717], ["Be", 0.4239, 0.8165, 0.8444], ["Al", 0.6858, 0.4282, 0.8969], ["O", 0.8692, 0.2048, 0.6897], ["O", 0.1326, 0.258, 0.6387], ["O", 0.2628, 0.26, 0.807], ["Be", 0.2227, 0.7786, 0.568], ["Al", 0.5761, 0.2465, 0.8876], ["O", 0.5442, 0.7924, 0.8683], ["O", 0.652, 0.4, 0.6385], ["O", 0.4029, 0.9461, 0.49], ["Be", 0.9546, 0.3217, 0.5394], ["Be", 0.3524, 0.8497, 0.6482], ["O", 0.7164, 0.8008, 0.6252], ["Be", 0.3451, 0.0255, 0.8046], ["Be", 0.0331, 0.2177, 0.8265], ["O", 0.3513, 0.6777, 0.7151], ["Be", 0.992, 0.6721, 0.5781], ["O", 0.0806, 0.0992, 0.7856], ["O", 0.1206, 0.1409, 0.861], ["Al", 0.7338, 0.874, 0.576], ["O", 0.697, 0.5115, 0.5352], ["Be", 0.453, 0.756, 0.7246], ["Be", 0.8332, 0.9183, 0.6976], ["Be", 0.9501, 0.086, 0.7799], ["Be", 0.2369, 0.6454, 0.8071], ["O", 0.6094, 0.0084, 0.6464], ["O", 0.2702, 0.3165, 0.883], ["Be", 0.9504, 0.4407, 0.8153], ["O", 0.717, 0.2432, 0.7697], ["O", 0.6623, 0.1529, 0.9776], ["Be", 0.192, 0.8575, 0.7064], ["Al", 0.1104, 0.0894, 0.9164], ["Be", 0.4478, 0.1995, 0.5805], ["O", 0.4636, 0.1043, 0.5455], ["Be", 0.2654, 0.7598, 0.8713], ["Be", 0.8269, 0.2625, 0.798], ["O", 0.9708, 0.1153, 0.6082], ["O", 0.8993, 0.4385, 0.6559], ["Be", 0.0103, 0.7147, 0.7247], ["O", 0.0258, 0.0431, 0.5259], ["Be", 0.1204, 0.3308, 0.5976], ["O", 0.5697, 0.693, 0.7307], ["Al", 0.1281, 0.258, 0.6966], ["O", 0.3819, 0.5389, 0.8862], ["Be", 0.6206, 0.3983, 0.5483], ["O", 0.897, 0.8969, 0.4938], ["Be", 0.8777, 0.61, 0.8635], ["O", 0.401, 0.8635, 0.9704], ["Be", 0.5326, 0.1095, 0.661], ["O", 0.6937, 0.7629, 0.5365], ["O", 0.0896, 0.4586, 0.6006], ["O", 0.3772, 0.3852, 0.4993], ["O", 0.3556, 0.4265, 0.9485], ["Be", 0.7383, 0.387, 0.7616], ["Be", 0.3742, 0.9931, 0.7144], ["O", 0.8405, 0.0784, 0.9426], ["O", 0.2738, 0.8446, 0.6092], ["Be", 0.9866, 0.1517, 0.5574], ["O", 0.251, 0.1078, 0.5193], ["Be", 0.7508, 0.4546, 0.6668], ["O", 0.0522, 0.3526, 0.827], ["O", 0.1932, 0.5174, 0.7203], ["O", 0.9079, 0.173, 0.8129], ["O", 0.0276, 0.9625, 0.907], ["Al", 0.2013, 0.3789, 0.8328], ["O", 0.8517, 0.3122, 0.9743], ["O", 0.8858, 0.3967, 0.5762], ["Be", 0.6867, 0.7751, 0.7434], ["Al", 0.8785, 0.6868, 0.7951], ["O", 0.7488, 0.1864, 0.6148], ["Be", 0.356, 0.3137, 0.9222], ["Be", 0.4541, 0.4953, 0.923], ["Be", 0.9453, 0.0891, 0.7012], ["O", 0.8427, 0.3894, 0.7952], ["O", 0.612, 0.6053, 0.8205], ["O", 0.4073, 0.4524, 0.723], ["Al", 0.5406, 0.4849, 0.6193], ["Be", 0.8351, 0.5882, 0.9262], ["Be", 0.1145, 0.8241, 0.7853], ["Be", 0.409, 0.5656, 0.6999], ["Be", 0.2225, 0.6524, 0.726], ["O", 0.122, 0.9166, 0.7427], ["O", 0.4474, 0.9411, 0.8163], ["O", 0.4881, 0.5939, 0.5159], ["O", 0.5959, 0.3763, 0.855], ["O", 0.1182, 0.9079, 0.8292], ["Al", 0.0281, 0.7833, 0.6527], ["O", 0.5612, 0.1474, 0.8456], ["O", 0.0737, 0.1806, 0.9563], ["O", 0.3182, 0.7213, 0.5385], ["Be", 0.9846, 0.8947, 0.7399], ["O", 0.7121, 0.8659, 0.7073], ["Be", 0.5633, 0.4752, 0.8217], ["O", 0.1782, 0.8845, 0.5358], ["Be", 0.2822, 0.4198, 0.7239], ["O", 0.2531, 0.29, 0.7241], ["O", 0.4394, 0.4692, 0.8065], ["O", 0.9467, 0.5722, 0.8211], ["O", 0.5824, 0.5052, 0.9285], ["Be", 0.8526, 0.1394, 0.643], ["Be", 0.6477, 0.085, 0.6082], ["Al", 0.611, 0.6357, 0.5445], ["Al", 0.6176, 0.869, 0.6629], ["Al", 0.637, 0.5947, 0.7645], ["Be", 0.37, 0.3939, 0.555], ["O", 0.2973, 0.5103, 0.5648], ["O", 0.7693, 0.5942, 0.6665], ["O", 0.4798, 0.9966, 0.904], ["O", 0.3301, 0.2669, 0.5732], ["Be", 0.6357, 0.2634, 0.6419], ["O", 0.9212, 0.4139, 0.4994], ["O", 0.9091, 0.0077, 0.742], ["Be", 0.1858, 0.9409, 0.6133], ["O", 0.8718, 0.0094, 0.6618], ["O", 0.7962, 0.5171, 0.8865], ["Be", 0.3412, 0.9933, 0.8972], ["Be", 0.1149, 0.038, 0.8272], ["Be", 0.3163, 0.222, 0.7627], ["O", 0.5388, 0.1881, 0.6164], ["Be", 0.5844, 0.0616, 0.5341], ["Be", 0.2614, 0.1954, 0.8519], ["Al", 0.5483, 0.9343, 0.7729], ["Be", 0.6285, 0.6192, 0.9476], ["O", 0.4702, 0.247, 0.9288], ["Be", 0.9036, 0.3423, 0.6951], ["O", 0.141, 0.7535, 0.886], ["Be", 0.4725, 0.4058, 0.7628], ["Be", 0.281, 0.4817, 0.9102], ["O", 0.6223, 0.21, 0.6901], ["Be", 0.9375, 0.9449, 0.537], ["Be", 0.7795, 0.2464, 0.5703], ["O", 0.0622, 0.9101, 0.627], ["O", 0.9087, 0.6352, 0.5398], ["O", 0.4527, 0.5645, 0.6533], ["Be", 0.7966, 0.6984, 0.6389], ["O", 0.9314, 0.6961, 0.6232], ["O", 0.9794, 0.5887, 0.7143], ["O", 0.2901, 0.9182, 0.6845], ["O", 0.124, 0.6747, 0.5791], ["Be", 0.1559, 0.0119, 0.5395], ["Be", 0.1524, 0.052, 0.7457], ["O", 0.4366, 0.0978, 0.6935], ["O", 0.3345, 0.0799, 0.8512], ["O", 0.0837, 0.1143, 0.7022], ["O", 0.0757, 0.2635, 0.5562], ["Be", 0.9624, 0.4383, 0.6135], ["O", 0.7063, 0.2822, 0.9122], ["O", 0.8784, 0.9174, 0.5782], ["O", 0.9797, 0.782, 0.7716], ["O", 0.6182, 0.4471, 0.7663], ["Al", 0.5851, 0.195, 0.7924], ["Al", 0.0831, 0.6522, 0.9214], ["Be", 0.3713, 0.0439, 0.5207], ["Be", 0.3665, 0.5413, 0.8369], ["Be", 0.1763, 0.5499, 0.5825], ["Al", 0.4808, 0.8457, 0.9188], ["O", 0.7521, 0.6007, 0.9628], ["Be", 0.2411, 0.1729, 0.5652], ["O", 0.4693, 0.2587, 0.7625], ["O", 0.2328, 0.5212, 0.8236], ["O", 0.4826, 0.8, 0.6499], ["Be", 0.9206, 0.9729, 0.9382], ["O", 0.3444, 0.8538, 0.8864], ["Be", 0.4785, 0.0424, 0.8574], ["O", 0.679, 0.2859, 0.5404], ["Be", 0.7694, 0.2059, 0.9496], ["Be", 0.3663, 0.6049, 0.5417], ["O", 0.6499, 0.8349, 0.7894], ["Be", 0.8918, 0.5587, 0.6801]]}, "structure_after_r2scan": {"lattice_angstrom": [[11.782, 0.0, 0.0], [0.0, 11.782, 0.0], [0.0, 0.0, 31.151]], "sites_fractional": [["Ga", 0.983, 0.995, 0.4665], ["In", 0.2815, 0.2453, 0.4751], ["Ga", 0.9873, 0.4671, 0.4556], ["In", 0.2741, 0.8111, 0.4874], ["Ga", 0.5144, 0.9893, 0.4563], ["In", 0.7201, 0.2193, 0.4812], ["Ga", 0.4548, 0.491, 0.4709], ["In", 0.8042, 0.7409, 0.4886], ["As", 0.1303, 0.353, 0.4245], ["As", 0.3941, 0.1278, 0.4188], ["As", 0.1207, 0.8759, 0.4285], ["As", 0.3657, 0.6428, 0.428], ["As", 0.6081, 0.3743, 0.4322], ["As", 0.8729, 0.1333, 0.4268], ["As", 0.6324, 0.8424, 0.427], ["As", 0.8882, 0.6247, 0.4244], ["Ga", 0.9963, 0.2447, 0.3771], ["In", 0.2485, 0.9998, 0.3777], ["Ga", 0.0067, 0.7552, 0.3776], ["In", 0.2524, 0.5047, 0.3787], ["Ga", 0.5065, 0.2584, 0.3768], ["In", 0.7442, 0.9919, 0.3798], ["Ga", 0.4986, 0.7443, 0.379], ["In", 0.7407, 0.4941, 0.3799], ["As", 0.1151, 0.125, 0.3309], ["As", 0.385, 0.375, 0.3309], ["As", 0.1151, 0.625, 0.3309], ["As", 0.385, 0.875, 0.3309], ["As", 0.6151, 0.125, 0.3309], ["As", 0.885, 0.375, 0.3309], ["As", 0.6151, 0.625, 0.3309], ["As", 0.885, 0.875, 0.3309], ["Ga", 0.0, 0.0, 0.2837], ["In", 0.25, 0.25, 0.2837], ["Ga", 0.0, 0.5, 0.2837], ["In", 0.25, 0.75, 0.2837], ["Ga", 0.5, 0.0, 0.2837], ["In", 0.75, 0.25, 0.2837], ["Ga", 0.5, 0.5, 0.2837], ["In", 0.75, 0.75, 0.2837], ["As", 0.1151, 0.375, 0.2364], ["As", 0.385, 0.125, 0.2364], ["As", 0.1151, 0.875, 0.2364], ["As", 0.385, 0.625, 0.2364], ["As", 0.6151, 0.375, 0.2364], ["As", 0.885, 0.125, 0.2364], ["As", 0.6151, 0.875, 0.2364], ["As", 0.885, 0.625, 0.2364], ["Ga", 0.0, 0.25, 0.1891], ["In", 0.25, 0.0, 0.1891], ["Ga", 0.0, 0.75, 0.1891], ["In", 0.25, 0.5, 0.1891], ["Ga", 0.5, 0.25, 0.1891], ["In", 0.75, 0.0, 0.1891], ["Ga", 0.5, 0.75, 0.1891], ["In", 0.75, 0.5, 0.1891], ["As", 0.1151, 0.125, 0.1418], ["As", 0.385, 0.375, 0.1418], ["As", 0.1151, 0.625, 0.1418], ["As", 0.385, 0.875, 0.1418], ["As", 0.6151, 0.125, 0.1418], ["As", 0.885, 0.375, 0.1418], ["As", 0.6151, 0.625, 0.1418], ["As", 0.885, 0.875, 0.1418], ["Ga", 0.0038, 0.0005, 0.0966], ["In", 0.2485, 0.2533, 0.0902], ["Ga", 0.004, 0.4987, 0.0954], ["In", 0.2487, 0.7507, 0.0935], ["Ga", 0.5007, 0.0028, 0.0935], ["In", 0.7438, 0.2524, 0.0937], ["Ga", 0.4965, 0.5002, 0.0926], ["In", 0.7511, 0.7461, 0.0944], ["As", 0.1028, 0.3745, 0.0431], ["As", 0.389, 0.125, 0.0419], ["As", 0.1204, 0.8869, 0.0477], ["As", 0.3729, 0.6184, 0.0437], ["As", 0.6017, 0.3701, 0.0439], ["As", 0.8849, 0.1194, 0.054], ["As", 0.6198, 0.8782, 0.0484], ["As", 0.89, 0.6208, 0.0498], ["Ga", 0.9766, 0.2373, 0.9992], ["In", 0.2751, 0.9782, 0.9957], ["Ga", 0.9865, 0.7722, 0.0054], ["In", 0.208, 0.5236, 0.9944], ["Ga", 0.5244, 0.2175, 0.9908], ["In", 0.7586, 0.0016, 0.0015], ["Ga", 0.4854, 0.7645, 0.0078], ["In", 0.7806, 0.4576, 0.0088], ["O", 0.1158, 0.735, 0.6963], ["O", 0.6446, 0.9969, 0.5697], ["Be", 0.0534, 0.4804, 0.7213], ["O", 0.8693, 0.2066, 0.5425], ["Be", 0.5066, 0.1554, 0.7258], ["O", 0.9236, 0.8161, 0.7001], ["O", 0.8933, 0.8759, 0.9775], ["O", 0.2839, 0.0591, 0.7649], ["O", 0.1602, 0.5196, 0.9277], ["O", 0.2433, 0.031, 0.933], ["O", 0.56, 0.618, 0.6006], ["O", 0.1718, 0.0629, 0.5938], ["O", 0.7958, 0.7156, 0.8466], ["Be", 0.7247, 0.2374, 0.7161], ["O", 0.763, 0.3749, 0.7145], ["O", 0.1714, 0.7055, 0.7759], ["O", 0.5645, 0.0658, 0.7629], ["O", 0.0923, 0.6778, 0.9792], ["Be", 0.483, 0.6675, 0.6369], ["Be", 0.0789, 0.8644, 0.8808], ["O", 0.5504, 0.726, 0.9543], ["Be", 0.9322, 0.9739, 0.6215], ["O", 0.0146, 0.3534, 0.718], ["Al", 0.6469, 0.7356, 0.8388], ["Al", 0.8392, 0.4978, 0.54], ["O", 0.7561, 0.6589, 0.7606], ["O", 0.9344, 0.6376, 0.9118], ["Be", 0.0859, 0.1321, 0.6239], ["O", 0.3274, 0.7046, 0.8362], ["O", 0.6151, 0.0746, 0.4899], ["O", 0.4459, 0.8788, 0.7361], ["O", 0.4936, 0.3999, 0.5743], ["Be", 0.417, 0.8101, 0.8481], ["Al", 0.6759, 0.4241, 0.9009], ["O", 0.8555, 0.1971, 0.6929], ["O", 0.1225, 0.2469, 0.6437], ["O", 0.2533, 0.2539, 0.8118], ["Be", 0.2116, 0.7711, 0.5704], ["Al", 0.5699, 0.2411, 0.89], ["O", 0.5376, 0.7868, 0.872], ["O", 0.6382, 0.391, 0.6416], ["O", 0.3953, 0.9438, 0.4933], ["Be", 0.946, 0.3191, 0.5431], ["Be", 0.3367, 0.8413, 0.6518], ["O", 0.7045, 0.7942, 0.6272], ["Be", 0.3356, 0.019, 0.8088], ["Be", 0.0226, 0.2101, 0.8286], ["O", 0.3381, 0.669, 0.7184], ["Be", 0.9805, 0.6683, 0.5793], ["O", 0.0676, 0.0936, 0.7919], ["O", 0.1141, 0.1352, 0.866], ["Al", 0.7206, 0.8682, 0.5777], ["O", 0.6879, 0.5024, 0.5395], ["Be", 0.4394, 0.7478, 0.7279], ["Be", 0.8175, 0.9043, 0.697], ["Be", 0.9363, 0.0787, 0.7852], ["Be", 0.2308, 0.6407, 0.8108], ["O", 0.5897, 0.9989, 0.6492], ["O", 0.2601, 0.3189, 0.888], ["Be", 0.9397, 0.4329, 0.8179], ["O", 0.7063, 0.2359, 0.7729], ["O", 0.6594, 0.1496, 0.9828], ["Be", 0.177, 0.8514, 0.7105], ["Al", 0.1058, 0.0832, 0.9208], ["Be", 0.4294, 0.1973, 0.5827], ["O", 0.4508, 0.1056, 0.5471], ["Be", 0.2592, 0.7541, 0.8755], ["Be", 0.8143, 0.256, 0.802], ["O", 0.9586, 0.1091, 0.6117], ["O", 0.8904, 0.4306, 0.6587], ["Be", 0.9945, 0.7081, 0.7272], ["O", 0.0141, 0.0379, 0.529], ["Be", 0.1212, 0.3243, 0.6034], ["O", 0.5563, 0.6847, 0.7346], ["Al", 0.1147, 0.2494, 0.7011], ["O", 0.3725, 0.5305, 0.8905], ["Be", 0.611, 0.3884, 0.5512], ["O", 0.8886, 0.8918, 0.4957], ["Be", 0.8682, 0.6038, 0.8668], ["O", 0.3986, 0.8624, 0.9751], ["Be", 0.5073, 0.0965, 0.6615], ["O", 0.6823, 0.7561, 0.5391], ["O", 0.0908, 0.4512, 0.6075], ["O", 0.3695, 0.3811, 0.5011], ["O", 0.3472, 0.4191, 0.9536], ["Be", 0.7274, 0.3799, 0.7644], ["Be", 0.3606, 0.9832, 0.7184], ["O", 0.8369, 0.0756, 0.9464], ["O", 0.2589, 0.8363, 0.6128], ["Be", 0.9762, 0.1444, 0.5609], ["O", 0.2371, 0.1049, 0.5196], ["Be", 0.7377, 0.4465, 0.6689], ["O", 0.0415, 0.3452, 0.8299], ["O", 0.1789, 0.5107, 0.7249], ["O", 0.8949, 0.1673, 0.8179], ["O", 0.0234, 0.956, 0.9117], ["Al", 0.1897, 0.3737, 0.8356], ["O", 0.8467, 0.3082, 0.978], ["O", 0.8904, 0.403, 0.5782], ["Be", 0.6733, 0.7663, 0.7459], ["Al", 0.867, 0.6778, 0.7978], ["O", 0.7335, 0.1737, 0.6176], ["Be", 0.3495, 0.307, 0.9264], ["Be", 0.4441, 0.4909, 0.9277], ["Be", 0.9314, 0.0821, 0.7063], ["O", 0.8307, 0.3829, 0.7986], ["O", 0.6004, 0.598, 0.8239], ["O", 0.393, 0.4455, 0.7274], ["Al", 0.5274, 0.4764, 0.6216], ["Be", 0.8267, 0.5859, 0.9298], ["Be", 0.1031, 0.8174, 0.7889], ["Be", 0.3946, 0.5569, 0.7029], ["Be", 0.2095, 0.6453, 0.73], ["O", 0.1076, 0.9103, 0.7472], ["O", 0.4393, 0.9357, 0.8205], ["O", 0.479, 0.5881, 0.5186], ["O", 0.5876, 0.3718, 0.8592], ["O", 0.1085, 0.9006, 0.8336], ["Al", 0.0161, 0.7769, 0.6553], ["O", 0.5535, 0.1419, 0.8483], ["O", 0.0715, 0.17, 0.9625], ["O", 0.3078, 0.7165, 0.5407], ["Be", 0.9693, 0.8887, 0.7439], ["O", 0.6974, 0.8557, 0.7091], ["Be", 0.5537, 0.4669, 0.8248], ["O", 0.168, 0.8797, 0.5392], ["Be", 0.2679, 0.4127, 0.7279], ["O", 0.239, 0.2831, 0.7291], ["O", 0.4289, 0.4579, 0.8108], ["O", 0.9362, 0.5643, 0.8245], ["O", 0.5733, 0.5002, 0.9335], ["Be", 0.8386, 0.131, 0.6464], ["Be", 0.6313, 0.0755, 0.6114], ["Al", 0.6017, 0.628, 0.5475], ["Al", 0.6031, 0.859, 0.6644], ["Al", 0.6244, 0.5865, 0.7677], ["Be", 0.3584, 0.3893, 0.5562], ["O", 0.2886, 0.5063, 0.5666], ["O", 0.7574, 0.5859, 0.6681], ["O", 0.4747, 0.992, 0.9075], ["O", 0.3116, 0.265, 0.5749], ["Be", 0.6171, 0.2551, 0.6459], ["O", 0.9128, 0.4083, 0.5012], ["O", 0.8967, 0.0021, 0.7475], ["Be", 0.1705, 0.9331, 0.6126], ["O", 0.8579, 0.0009, 0.665], ["O", 0.7868, 0.5129, 0.891], ["Be", 0.3357, 0.9887, 0.9006], ["Be", 0.1045, 0.0307, 0.8324], ["Be", 0.3046, 0.2143, 0.7667], ["O", 0.519, 0.1807, 0.6201], ["Be", 0.5713, 0.0601, 0.5364], ["Be", 0.251, 0.1879, 0.8555], ["Al", 0.5371, 0.9264, 0.776], ["Be", 0.621, 0.6149, 0.9513], ["O", 0.4644, 0.2419, 0.9317], ["Be", 0.8919, 0.3352, 0.6977], ["O", 0.1354, 0.7469, 0.8907], ["Be", 0.4599, 0.3964, 0.7663], ["Be", 0.2698, 0.4637, 0.9115], ["O", 0.6093, 0.2047, 0.6939], ["Be", 0.9259, 0.939, 0.5393], ["Be", 0.7631, 0.2246, 0.5719], ["O", 0.0487, 0.904, 0.6297], ["O", 0.8975, 0.6344, 0.541], ["O", 0.4398, 0.5542, 0.6565], ["Be", 0.7849, 0.69, 0.6401], ["O", 0.9202, 0.6899, 0.6253], ["O", 0.9644, 0.5812, 0.7176], ["O", 0.2767, 0.9088, 0.689], ["O", 0.113, 0.667, 0.5813], ["Be", 0.145, 0.0073, 0.5417], ["Be", 0.137, 0.0461, 0.7507], ["O", 0.4211, 0.0888, 0.6972], ["O", 0.3267, 0.0745, 0.8554], ["O", 0.0683, 0.1084, 0.7095], ["O", 0.0771, 0.2532, 0.5611], ["Be", 0.9609, 0.4354, 0.6174], ["O", 0.6979, 0.278, 0.9165], ["O", 0.8644, 0.9141, 0.5804], ["O", 0.9674, 0.7735, 0.7747], ["O", 0.607, 0.439, 0.7701], ["Al", 0.5743, 0.1863, 0.7944], ["Al", 0.0769, 0.6426, 0.9245], ["Be", 0.3586, 0.0443, 0.5222], ["Be", 0.3576, 0.5298, 0.8413], ["Be", 0.1687, 0.544, 0.5855], ["Al", 0.4758, 0.8414, 0.9224], ["O", 0.7449, 0.5985, 0.9668], ["Be", 0.2124, 0.1794, 0.5633], ["O", 0.4571, 0.2499, 0.7659], ["O", 0.2238, 0.516, 0.8278], ["O", 0.4678, 0.7901, 0.6533], ["Be", 0.9161, 0.9691, 0.942], ["O", 0.3382, 0.8479, 0.8911], ["Be", 0.4729, 0.0362, 0.8606], ["O", 0.6677, 0.2745, 0.5429], ["Be", 0.7638, 0.2025, 0.953], ["Be", 0.3571, 0.6005, 0.5432], ["O", 0.639, 0.8276, 0.7922], ["Be", 0.8789, 0.5499, 0.6828]]}, "definitions": "The barrier for holes is the channel's valence edge less the insulator's, and that for electrons is the insulator's conduction edge less the channel's. By our own rule, the glass's valence edge passes over one filled level for every 20 anions, which in oxides usually puts it 0.2 to 0.7 eV under the highest, and with nitrogen can put it further. Its conduction edge passes over up to as many empty levels that are spread over fewer than ten atoms.", "run_times": ["r²SCAN and HSE06 on the channel's crystal in our DFT code (8 atoms): 279 s on 16 vCPUs (AMD EPYC).", "melt, quench and vibrations of the glass with PET-MAD, 6 runs (147 atoms): 2,526 to 6,368 s each on 4 vCPUs (AMD EPYC).", "r²SCAN relaxation of the glass in our DFT code, 6 runs (147 atoms): 114 to 233 s each on 16 vCPUs (AMD EPYC).", "levels of the glass in our DFT code, once with HSE06 and twice with dielectric-dependent PBE0, 6 runs (147 atoms): 139 to 283 s each on 16 vCPUs (AMD EPYC, Intel Xeon).", "melt and quench of the insulator on the channel with PET-MAD, 10 runs (289 atoms): 816 to 2,009 s each on 16 vCPUs (AMD EPYC, Intel Xeon).", "r²SCAN relaxation of the stack in our DFT code, 10 runs (289 atoms): 295 to 456 s each on 16 vCPUs (Intel Xeon)."]}